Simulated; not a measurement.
{"formula": "CsGdHgTe3", "space_group": "Cmcm", "property": "orbital make-up of the electronic states", "method": {"name": "r²SCAN+rVV10, with Löwdin's projections of the states", "program": "our DFT code", "known_error": "In our tests on 61 crystals, our DFT code and VASP agreed within 0.05 eV on a centre and 1 point on a share nine times in ten, but another choice of orbitals often changes a share by 10 to 60% of itself, and typically moves a centre by 0.1 eV, or by 0.3 for an early metal's d and 0.7 for a metal's p."}, "notes": ["Our DFT code projects the states on free atoms' orbitals, made orthogonal by Löwdin's method, and our own script averages over energy, so counts and shares are approximate.", "A shell's centre is the mean energy of the middle 80% of its filled states, over all its element's atoms, and its marks are the means around their 10% and 90% points. Its count includes its share of the bonds, so a formally empty shell has one too.", "r²SCAN puts Gd's filled 4f states about 3 eV too high, and its empty ones too low.", "Energies are from the valence-band top, and states are counted down to −12 eV, or −17 for Cs 5p, Gd 5d, Hg 5d, Te 5s and Te 5p. A shell may have gaps between its marks, so its centre is a mean and needn't be a level. Weight in a distant band can pull a mark far out, and the centre too.", "The shares of the highest filled and the lowest empty state are means over any states that are degenerate with them. Those within 0.3 eV can differ, since a flatter band nearby can outweigh that state.", "The empty d shell of Cs isn't projected on, so the other atoms' shares take in part of that weight.", "The d shell of Gd is wide enough to take in part of the neighbours' states, so its weight in the filled states can be too high.", "These states are calculated without spin–orbit coupling, which would split Cs 5p, Gd 4f, Hg 5d and Te 5p.", "The remaining notes are on the crystal's structure and ground state.", "The gap in r²SCAN+rVV10 is typically 20 to 30% too narrow, by our tests.", "With spin–orbit coupling a gap in r²SCAN+rVV10 is usually too narrow, so it needn't be nearer the real one than the gap without.", "r²SCAN+rVV10 can choose the wrong magnetic order, or give one to a crystal that really has none."], "caution": "Some of these results are doubtful; see the notes after them.", "values": {"filled_shells": {"Cs 5p": {"electrons_per_atom": 6.0, "centre_eV": -8.61, "lower_mark_eV": -8.8, "upper_mark_eV": -8.5}, "Gd 5d": {"electrons_per_atom": 1.9, "centre_eV": null, "lower_mark_eV": null, "upper_mark_eV": -1.2}, "Gd 4f": {"electrons_per_atom": 7.1, "centre_eV": -5.31, "lower_mark_eV": -5.3, "upper_mark_eV": -5.3}, "Hg 5d": {"electrons_per_atom": 9.9, "centre_eV": -7.04, "lower_mark_eV": -7.3, "upper_mark_eV": -6.6}, "Te 5s": {"electrons_per_atom": 1.8, "centre_eV": -10.64, "lower_mark_eV": -11.2, "upper_mark_eV": -7.8}, "Te 5p": {"electrons_per_atom": 4.8, "centre_eV": -1.82, "lower_mark_eV": -4.0, "upper_mark_eV": -0.7}}, "shares_within_0.3_eV_of_the_valence_band_top_percent": {"Te 5p": 89, "Gd 4f": 4, "Hg 5d": 3, "Gd 5d": 2, "the rest": 2}, "shares_within_0.3_eV_of_the_conduction_band_bottom_percent": {"Te 5p": 23, "Gd 4f": 23, "Gd 5d": 10, "Te 5s": 3, "the rest": 41}, "shares_of_the_highest_filled_state_percent": {"Te 5p": 91, "Gd 4f": 5, "Hg 5d": 3, "the rest": 1}, "shares_of_the_lowest_empty_state_percent": {"Te 5p": 26, "Gd 5d": 13, "Te 5s": 8, "the rest": 52}}, "structure": {"cell": {"a": 4.509, "b": 16.68, "c": 11.799}, "sites": [["Cs", "4c", 0, 0.25, 0.25], ["Gd", "4a", 0, 0, 0], ["Hg", "4c", 0, 0.5445, 0.25], ["Te", "4c", 0, 0.9351, 0.25], ["Te", "8f", 0, 0.3731, 0.5444]], "relaxed_in": "r²SCAN+rVV10", "starting_structure": "a calculated one, made by putting other elements into a structure from the Materials Project or the Crystallography Open Database and relaxing it with the learned potential PET-OMat"}, "ground_state": {"method": "r²SCAN+rVV10", "program": "our DFT code", "energy_above_hull_meV_per_atom": 0, "magnetic_order": "antiferromagnetic"}, "notes_on_the_results": {"notes": ["Part of Gd 5d lies far down, among the s bands, which pull its lower mark down to −9.5 eV, and can pull its centre too, which comes out at −2.77 eV, so neither is given as a value.", "The highest energy at which Cs 5p holds most of the states is −8.44 eV, and the next band begins 1.20 eV above that.", "The rest of the states lies in shells that aren't named, such as most elements' outer s, or in no orbital, as between the atoms. At the conduction-band bottom it is so large that the named shells are a poor description. Most metals' empty p shells aren't projected on, so their neighbours' counts and shares take in part of that weight.", "The remaining notes are on the crystal's structure and ground state.", "The ground state's band edges weren't searched for again with spin–orbit coupling, so its gap with that may be too wide."]}, "run_times": {"this_property": ["Our DFT code, r²SCAN+rVV10 single point with density of states (24 atoms, 3×3×3 k-mesh, 245-point k-mesh for the density of states, spin-polarised): 11 min on 16 vCPUs (Intel Xeon)."]}}